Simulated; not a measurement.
{"formula": "Mo6Fe7", "space_group": "R-3m", "property": "surface energy and work function", "of": {"face": "(0 0 0 1)", "terminations": ["Mo, with Fe at 0.43 Å beneath it as cut", "3 Fe, with Mo at 1.15 Å beneath it as cut"]}, "method": {"name": "r²SCAN on a slab", "program": "dft", "known_error": "In our r²SCAN tests on four faces of Fe and Ni, work functions were 0.25 to 1.0 eV too low, and Fe's mean surface energy matched measurement; other magnets' are untested."}, "notes": ["The slab was started in the crystal's magnetic order, and no other was tried at the face.", "The surface stress is rough: in our test on one face of a metal, it went from 0.8 to 1.9 N/m with the mesh and the thickness.", "The moments are sizes, for each element's outermost atoms, however deep those lie. Each is within a sphere whose radius is about 0.4 of its atom's shortest bond, so a change in that bond at the face changes the value by that alone.", "The cut breaks 45.2 Mo–Fe (2.78 to 2.86 Å), 15.1 Fe–Fe (2.43 Å) and 5.0 Mo–Mo (2.70 Å) bonds per nm², for the two new faces together.", "The slab's two sides differ, so its energy and stress are their means, and any pair of numbers is in the order of the terminations.", "The slab is bare and stoichiometric. A learned potential (PET-OMat) chose its cut and starting positions, from which r²SCAN relaxed it, with its middle held. A reconstruction may have been missed, and no other thickness was tried.", "The remaining notes are on the crystal's structure and ground state.", "r²SCAN puts the magnetic metals Cr, Fe and Co too low in energy beside many of their compounds, so one that has been made can seem unstable, most of all where that element is among its competing phases.", "r²SCAN can give a metal moments that are too large, or that the real one lacks, and can choose the wrong order."], "values": {"mean_surface_energy_J_per_m2": 2.87, "work_function_eV": [4.46, 4.73], "mean_tensile_surface_stress_averaged_over_directions_N_per_m": 1.4, "outer_atoms_move_out_from_slab_middle_A": [{"Mo": -0.21}, {"Fe": -0.03}], "moment_within_spheres_of_topmost_atoms_μB": [{"Fe": 3.18}, {"Fe": 2.76}], "their_moment_within_spheres_in_the_crystal_μB": [{"Fe": 2.71}, {"Fe": 2.4}]}, "structure": {"cell": {"a": 4.793, "c": 26.052}, "sites": [["Mo", "6c", 0, 0, 0.1682], ["Mo", "6c", 0, 0, 0.3499], ["Mo", "6c", 0, 0, 0.4537], ["Fe", "3a", 0, 0, 0], ["Fe", "18h", 0.1656, 0.8344, 0.7429]], "relaxed_in": "r²SCAN", "starting_structure": "a calculated one from the Materials Project", "slab": {"atoms": 26, "thickness_A": 17.4, "surface_cell": {"a": 4.79, "b": 4.79, "gamma": 120.0}}}, "ground_state": {"method": "r²SCAN", "program": "dft", "energy_above_hull_meV_per_atom": 129, "magnetic_order": "antiferromagnetic"}, "notes_on_the_results": {"notes": ["Another cut of this face gives 2.86 J/m², as the mean of its two sides."]}, "run_times": {"this_property": ["The learned potential PET-OMat, first guess at the structure, which DFT may not use (26 atoms): 9 s on 4 vCPUs (AMD EPYC).", "The learned potential PET-OMat, screening and relaxations of candidate slabs, 3 runs (at most 96 atoms): from 54 s (1 face) to 2.9 min (6 faces) on 16 vCPUs, summing to 4.9 min.", "r²SCAN relaxation in a fixed cell, 2 runs (26 atoms, 64 k-points, spin-polarised, cell with vacuum): 2.5 min (7 steps) and 2.8 min (5 steps) on 4 vCPUs (AMD EPYC).", "r²SCAN relaxation in a fixed cell, 2 runs (78 atoms, spin-polarised, cell with vacuum): 4.0 min (16 k-points, 7 steps) and 7.2 min (24 k-points, 11 steps) on 16 vCPUs (AMD EPYC).", "r²SCAN single point, 3 runs (26 atoms, spin-polarised): from 98 s (144 k-points, cell with vacuum) to 11 min (576 k-points) on 4 vCPUs, summing to 15 min.", "r²SCAN single point, 3 runs (spin-polarised): from 2.4 min (26 atoms, 768 k-points) to 6.2 min (78 atoms, 48 k-points, cell with vacuum) on 16 vCPUs (AMD EPYC), summing to 11 min.", "r²SCAN single point (26 atoms, 612 k-points, spin-polarised): 8 s on one H100 GPU.", "Together these used 8.6 vCPU-hours and 8 s of an H100.", "These runs were for 4 cuts of its faces together."]}}